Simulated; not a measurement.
{"formula": "Pd2HfIn", "space_group": "Fm-3m", "property": "surface energy and work function", "of": {"face": "(1 0 0)", "termination": "half a plane of Pd, with HfIn at 1.64 Å beneath it as cut"}, "method": {"name": "r²SCAN on a slab", "program": "dft", "known_error": "In our r²SCAN tests, work functions were 0.2 eV too low on average and up to 0.7 (37 faces of 16 crystals), and five elements' mean surface energies within 21% of measurement; compounds' are untested."}, "notes": ["The surface stress is rough: in our test on one face of a metal, it went from 0.8 to 1.9 N/m with the mesh and the thickness.", "The cut leaves half of one plane on each side, and a face that ends in a whole plane can have very different values.", "The cut breaks 18.7 Pd–Hf (2.83 Å), 18.7 Pd–In (2.83 Å), 18.7 Pd–Pd (3.27 Å) and 9.3 Hf–In (3.27 Å) bonds per nm², for the two new faces together.", "The slab is bare and stoichiometric. A learned potential (PET-OMat) chose its cut and starting positions, from which r²SCAN relaxed it. A reconstruction may have been missed, and no other thickness was tried.", "The values leave out spin–orbit coupling."], "values": {"surface_energy_J_per_m2": 1.81, "work_function_eV": 4.28, "tensile_surface_stress_averaged_over_directions_N_per_m": 2.4, "outer_atoms_move_out_from_slab_middle_A": {"Pd": -0.15}}, "structure": {"cell": {"a": 6.546}, "sites": [["Pd", "8c", 0.25, 0.25, 0.25], ["Hf", "4a", 0, 0, 0], ["In", "4b", 0.5, 0.5, 0.5]], "relaxed_in": "r²SCAN", "starting_structure": "a calculated one from the Materials Cloud three-dimensional crystals database, as copied in the data set Massive Atomic Diversity", "slab": {"atoms": 40, "thickness_A": 16.4, "surface_cell": {"a": 6.55, "b": 6.55, "gamma": 90.0}}}, "ground_state": {"method": "r²SCAN", "program": "dft", "energy_above_hull_meV_per_atom": 0, "magnetic_order": "none"}, "notes_on_the_results": {"notes": ["Another cut of this face gives 1.83 J/m², as the mean of its two sides."]}, "run_times": {"this_property": ["The learned potential PET-OMat, first guess at the structure, which DFT may not use (4 atoms): 9 s on 4 vCPUs (AMD EPYC).", "The learned potential PET-OMat, screening and relaxations of candidate slabs, 3 runs (at most 112 atoms): from 20 s (1 face) to 68 s (8 faces) on 16 vCPUs, summing to 2.2 min.", "r²SCAN relaxation in a fixed cell, 5 runs (cell with vacuum): from 15 s (16 atoms, 64 k-points, 5 steps) to 1.9 min (40 atoms, 36 k-points, 5 steps) on 16 vCPUs (AMD EPYC), summing to 5.2 min.", "r²SCAN single point, 5 runs: from 29 s (20 atoms, 144 k-points, cell with vacuum) to 98 s (40 atoms, 81 k-points, cell with vacuum) on 16 vCPUs (AMD EPYC), summing to 5.4 min.", "r²SCAN single point, 5 runs: from 44 s (4 atoms, 2,592 k-points) to 77 s (4 atoms, 3,132 k-points) on 4 vCPUs (AMD EPYC), summing to 5.0 min.", "Together these used 3.8 vCPU-hours.", "These runs were for 5 cuts of its faces together."]}}